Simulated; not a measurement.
{"material": "amorphous SiO₂/largely crystalline HfO₂ with an oxide layer of 75% Ba and 25% Pb", "family": "dipole layers between amorphous silica and largely crystalline hafnia", "design": {"dopant": "Pb", "codopant": "Ba", "share": 75}, "added_cations_1e14_per_cm2": {"Ba": 5.44, "Pb": 1.81}, "method": "Learned potentials made this structure. NEP89 quenched the two films, and PET-MAD relaxed them, and then, with every mass set to 25 u, melted the middle of the stack at 5000 K, held it at 3200 K for 4.5 ps, cooled it to 1400 K in 9 ps and then to 100 K, and relaxed it. r²SCAN at 500 eV (PAW, Γ point, dipole correction) then relaxed it for up to 12 steps, towards 0.12 eV/Å. Atoms tagged 0 stayed where the potentials put them, and those tagged 2 moved as one body. The undoped stacks' and crystalline oxides' values were calculated beforehand in the DFT code, with the same PAW files. A threshold shift is the vacuum step of a blank, which is the same stack with a layer of HfO₂, less this stack's.", "check_against_measurements": "This method missed its check: for six elements, differences between mean shifts were 0.32 V off, where 0.25 was allowed and predicting no change gives 0.44. That supports a large change's direction, and not its size. The other quantities are unchecked. No measured shift was compared for Ba. No measured shift was compared for Pb.", "limits": "There is no silicon channel, gate metal or fixed charge, and the layer was put at the interface by hand. The potentials have no explicit long-range electrostatics. PET-MAD's energies favour large dipoles more than r²SCAN's do, so it probably exaggerates differences between layers. The slab's free faces can set its gap. The melt's height is fixed by an assumed volume for each oxide, which the added thickness mostly repeats.", "note": "This is one small glass. Its step scatters from glass to glass by 0.6 to 1.2 V, depending on the layer, so only the mean of many is a prediction. A state's shares are as the DFT code divides it among the atoms, and another division would give other shares.", "zero_of_the_shifts": "The blank only adds HfO₂ to HfO₂, which should shift nothing, yet its vacuum step lies 0.26 ± 0.05 V from that of the stack with no layer, for an unknown cause. So the zero of these shifts is unsure by about that much, and those from the blank were mostly more negative than the measured ones.", "threshold_shift_of_all_cells_V": {"mean": -1.368, "standard_error": 0.085, "cells": 128, "mean_from_the_stack_with_no_layer": -1.103}, "r2SCAN": {"vacuum_step_hafnia_less_silica_eV": -0.285, "slab_gap_eV": 3.049, "highest_filled_state_shares": {"Si": 0.0, "O": 0.94, "Hf": 0.01, "Ba": 0.05, "Pb": 0.0}, "lowest_empty_state_shares": {"Si": 0.02, "O": 0.42, "Hf": 0.04, "Ba": 0.1, "Pb": 0.42}, "threshold_shift_V": -1.493, "largest_force_left_eV_per_angstrom": 0.035, "dopants": {"Ba": {"effective_coordination_number": 4.74, "oxygen_bond_angstrom": 2.644, "share_of_its_oxygens_on_Si": 0.3, "share_of_its_oxygens_on_Hf": 0.65}, "Pb": {"effective_coordination_number": 3.64, "oxygen_bond_angstrom": 2.341, "share_of_its_oxygens_on_Si": 0.0, "share_of_its_oxygens_on_Hf": 1.0}}, "Si_O_Si_bridges": 46, "oxygens_on_one_Si": 4, "O_O_bonds": 0}, "structure_from_the_learned_potentials": {"cell_angstrom": [10.5, 10.5, 30.0], "elements": "Si O O Si O O O O O O O O O O Si O O O O Si O Si O Si O O O Si O O Si O Si Si O O O O O Si O O Si Si Si Si Si O O O O O O Si Si O O O Si Si Si Si O O O O O O Si Si O O O O O Hf O O Hf Hf O O O Hf Hf O Hf O Hf O O Hf O O O O O O O O O O Hf Hf O Hf O Hf Hf Hf O O Hf O O O O O O O O Hf O O O O O O Hf O O Hf O Hf Hf O Hf O Hf Hf Hf O O O O Ba Ba O Ba Pb O Ba O O Ba Ba Pb O O O", "tags": "0110000011001011011111110101001001100110111010111110011011000011000001101222211212122212221112222212212111211111211122111211212112221111222121221111111111111111", "positions_angstrom": [[5.218, 5.362, 8.127], [0.201, 5.604, 15.94], [8.102, 3.925, 9.497], [4.324, 3.213, 6.238], [1.137, 1.319, 6.053], [6.629, 0.207, 6.256], [0.399, 10.289, 8.208], [4.559, 6.758, 7.568], [1.217, 6.089, 11.891], [2.976, 1.416, 12.591], [2.836, 3.386, 5.596], [2.194, 7.564, 6.784], [0.883, 8.088, 9.999], [7.838, 1.337, 8.373], [1.068, 2.862, 9.309], [9.685, 6.032, 10.24], [4.456, 1.588, 6.366], [9.178, 9.401, 10.009], [5.387, 6.932, 11.607], [9.165, 1.293, 12.44], [5.27, 5.006, 9.726], [4.616, 9.635, 9.492], [4.222, 10.411, 10.833], [4.848, 4.144, 11.067], [0.028, 6.51, 5.635], [8.653, 10.215, 12.582], [10.154, 7.907, 7.789], [0.218, 7.007, 11.015], [5.563, 3.87, 5.362], [4.366, 4.037, 7.66], [1.587, 1.887, 11.955], [4.326, 9.26, 6.415], [7.028, 4.199, 6.063], [8.643, 5.433, 9.115], [9.966, 7.94, 12.129], [3.38, 8.829, 8.78], [7.637, 2.713, 6.272], [5.796, 8.534, 9.632], [4.854, 2.52, 10.979], [1.472, 2.885, 6.332], [1.16, 4.339, 9.967], [7.394, 6.492, 9.494], [6.503, 7.424, 10.539], [0.607, 7.782, 6.465], [1.777, 4.643, 11.43], [0.201, 0.11, 6.586], [8.864, 8.992, 11.555], [6.775, 6.452, 13.891], [0.293, 1.009, 12.306], [8.875, 2.141, 13.723], [5.458, 0.759, 13.025], [1.792, 2.91, 7.924], [9.182, 0.542, 6.275], [5.436, 6.111, 13.064], [8.55, 2.34, 9.473], [9.522, 5.233, 7.685], [5.682, 4.574, 12.404], [1.789, 1.858, 10.345], [10.381, 8.952, 9.021], [7.81, 1.194, 6.771], [5.103, 0.162, 6.808], [3.623, 8.076, 7.354], [10.08, 2.386, 8.995], [8.522, 1.812, 11.011], [5.194, 0.178, 8.416], [0.514, 9.245, 5.751], [6.644, 5.122, 7.358], [0.252, 3.848, 5.859], [9.777, 5.136, 6.098], [4.47, 1.166, 11.881], [1.249, 3.448, 12.416], [8.309, 4.967, 5.376], [7.219, 9.745, 20.98], [5.489, 8.457, 22.814], [5.49, 5.738, 22.629], [1.992, 6.993, 24.211], [1.991, 5.739, 22.629], [4.961, 2.029, 19.22], [9.043, 5.949, 20.551], [5.487, 1.737, 24.203], [3.773, 7.227, 20.706], [3.737, 0.444, 24.567], [3.705, 10.155, 20.811], [7.238, 9.575, 23.1], [0.239, 4.33, 23.117], [1.986, 3.212, 22.82], [3.757, 8.635, 18.969], [7.235, 2.884, 24.637], [8.986, 1.737, 24.205], [8.988, 3.216, 22.824], [2.267, 2.352, 19.682], [9.206, 6.325, 17.164], [7.368, 1.735, 20.384], [7.238, 8.139, 24.633], [1.982, 0.489, 22.616], [8.992, 5.744, 22.635], [8.985, 0.49, 22.616], [1.99, 8.459, 22.813], [2.072, 7.419, 18.832], [0.236, 2.884, 24.638], [5.487, 0.486, 22.615], [5.63, 9.89, 18.891], [3.738, 4.327, 23.109], [1.805, 0.614, 20.482], [0.215, 4.552, 21.015], [5.486, 6.042, 20.48], [3.74, 8.141, 24.632], [2.075, 6.094, 20.513], [3.73, 3.612, 18.968], [0.456, 3.444, 19.208], [3.804, 8.763, 17.0], [3.751, 4.621, 20.934], [5.489, 6.991, 24.212], [5.414, 7.377, 18.832], [5.406, 4.802, 18.856], [10.395, 1.772, 20.218], [7.235, 0.443, 24.572], [3.742, 5.696, 24.584], [0.001, 8.188, 17.08], [8.921, 9.91, 18.841], [7.237, 7.108, 20.567], [3.739, 9.576, 23.096], [7.32, 4.606, 20.889], [1.957, 4.802, 18.929], [7.24, 5.696, 24.59], [7.906, 5.1, 16.342], [8.99, 8.462, 22.822], [0.21, 9.799, 20.947], [8.902, 0.473, 20.533], [5.489, 3.211, 22.818], [0.247, 5.697, 24.593], [1.985, 1.737, 24.204], [0.201, 2.677, 17.387], [5.638, 0.611, 20.465], [7.232, 8.43, 18.939], [9.402, 4.875, 18.783], [0.24, 9.578, 23.098], [0.234, 0.442, 24.573], [8.992, 6.994, 24.218], [0.33, 8.51, 19.054], [7.238, 4.33, 23.114], [0.33, 7.119, 20.692], [3.736, 2.885, 24.633], [0.243, 8.14, 24.631], [3.484, 3.47, 17.006], [5.594, 6.122, 16.448], [9.231, 0.44, 16.369], [4.179, 6.407, 14.017], [2.035, 7.446, 15.708], [1.467, 3.612, 15.854], [6.939, 0.242, 16.009], [8.643, 4.689, 13.989], [1.873, 9.977, 18.876], [7.57, 7.718, 17.091], [6.409, 9.269, 14.091], [4.758, 0.833, 16.715], [7.267, 3.422, 18.837], [9.085, 7.337, 19.034], [7.484, 8.205, 11.574], [3.35, 4.658, 11.386]]}, "structure_after_r2SCAN": {"cell_angstrom": [10.5, 10.5, 30.0], "elements": "Si O O Si O O O O O O O O O O Si O O O O Si O Si O Si O O O Si O O Si O Si Si O O O O O Si O O Si Si Si Si Si O O O O O O Si Si O O O Si Si Si Si O O O O O O Si Si O O O O O Hf O O Hf Hf O O O Hf Hf O Hf O Hf O O Hf O O O O O O O O O O Hf Hf O Hf O Hf Hf Hf O O Hf O O O O O O O O Hf O O O O O O Hf O O Hf O Hf Hf O Hf O Hf Hf Hf O O O O Ba Ba O Ba Pb O Ba O O Ba Ba Pb O O O", "tags": "0110000011001011011111110101001001100110111010111110011011000011000001101222211212122212221112222212212111211111211122111211212112221111222121221111111111111111", "positions_angstrom": [[5.218, 5.362, 8.127], [0.581, 5.851, 15.354], [8.118, 3.921, 9.492], [4.324, 3.213, 6.238], [1.137, 1.319, 6.053], [6.629, 0.207, 6.256], [0.399, 10.289, 8.208], [4.559, 6.758, 7.568], [1.27, 6.082, 11.851], [2.976, 1.346, 12.581], [2.836, 3.386, 5.596], [2.194, 7.564, 6.784], [0.895, 8.083, 9.982], [7.838, 1.337, 8.373], [1.081, 2.856, 9.308], [9.708, 5.998, 10.247], [4.456, 1.588, 6.366], [9.197, 9.416, 10.007], [5.427, 6.873, 11.445], [9.201, 1.29, 12.383], [5.313, 4.916, 9.693], [4.64, 9.618, 9.488], [4.306, 10.338, 10.874], [4.896, 4.052, 11.034], [0.028, 6.51, 5.635], [8.7, 10.22, 12.582], [10.154, 7.907, 7.789], [0.241, 6.994, 10.995], [5.563, 3.87, 5.362], [4.366, 4.037, 7.66], [1.621, 1.852, 11.908], [4.326, 9.26, 6.415], [7.028, 4.199, 6.063], [8.663, 5.423, 9.11], [9.96, 7.916, 12.097], [3.38, 8.829, 8.78], [7.637, 2.713, 6.272], [5.834, 8.527, 9.519], [4.891, 2.425, 11.014], [1.472, 2.885, 6.332], [1.19, 4.341, 9.941], [7.444, 6.51, 9.434], [6.55, 7.452, 10.457], [0.607, 7.782, 6.465], [1.827, 4.625, 11.398], [0.201, 0.11, 6.586], [8.866, 8.999, 11.549], [7.006, 6.423, 13.589], [0.323, 0.961, 12.209], [9.012, 2.229, 13.613], [5.423, 0.7, 13.163], [1.792, 2.91, 7.924], [9.182, 0.542, 6.275], [5.611, 6.072, 12.886], [8.556, 2.334, 9.463], [9.522, 5.233, 7.685], [5.786, 4.512, 12.303], [1.852, 1.855, 10.305], [10.381, 8.952, 9.021], [7.81, 1.194, 6.771], [5.103, 0.162, 6.808], [3.623, 8.076, 7.354], [10.094, 2.378, 9.01], [8.501, 1.775, 10.978], [5.194, 0.178, 8.416], [0.514, 9.245, 5.751], [6.644, 5.122, 7.358], [0.252, 3.848, 5.859], [9.777, 5.136, 6.098], [4.511, 1.087, 11.948], [1.266, 3.417, 12.358], [8.309, 4.967, 5.376], [7.737, 9.931, 20.412], [6.008, 8.663, 22.251], [6.01, 5.944, 22.066], [2.512, 7.199, 23.648], [2.511, 5.945, 22.066], [5.449, 2.204, 18.689], [9.553, 6.148, 19.996], [6.006, 1.943, 23.64], [4.267, 7.451, 20.142], [4.257, 0.65, 24.004], [4.204, 10.348, 20.24], [7.758, 9.781, 22.537], [0.759, 4.536, 22.554], [2.506, 3.418, 22.258], [4.275, 8.863, 18.386], [7.755, 3.09, 24.074], [9.505, 1.943, 23.642], [9.508, 3.422, 22.261], [2.771, 2.571, 19.175], [9.655, 6.528, 16.628], [7.868, 1.921, 19.851], [7.757, 8.345, 24.07], [2.502, 0.695, 22.053], [9.512, 5.949, 22.072], [9.505, 0.696, 22.053], [2.51, 8.665, 22.25], [2.582, 7.639, 18.228], [0.756, 3.09, 24.076], [6.007, 0.692, 22.052], [6.127, 10.077, 18.346], [4.258, 4.533, 22.547], [2.317, 0.806, 19.912], [0.754, 4.758, 20.444], [5.997, 6.276, 19.955], [4.26, 8.347, 24.069], [2.582, 6.31, 19.941], [4.259, 3.8, 18.498], [0.985, 3.66, 18.635], [4.389, 8.999, 16.406], [4.246, 4.839, 20.39], [6.009, 7.197, 23.649], [5.909, 7.567, 18.282], [5.962, 4.958, 18.415], [10.885, 1.954, 19.546], [7.755, 0.649, 24.009], [4.262, 5.902, 24.021], [0.448, 8.443, 16.535], [9.434, 10.087, 18.308], [7.746, 7.317, 20.008], [4.259, 9.782, 22.533], [7.874, 4.81, 20.35], [2.494, 5.017, 18.342], [7.759, 5.902, 24.027], [8.334, 5.229, 15.965], [9.509, 8.668, 22.259], [0.729, 10.009, 20.383], [9.41, 0.676, 19.984], [6.009, 3.417, 22.255], [0.766, 5.902, 24.03], [2.505, 1.943, 23.641], [0.844, 2.934, 16.778], [6.149, 0.791, 19.911], [7.728, 8.644, 18.374], [9.93, 5.073, 18.232], [0.76, 9.783, 22.535], [0.754, 0.648, 24.01], [9.511, 7.2, 23.655], [0.821, 8.723, 18.5], [7.758, 4.536, 22.552], [0.842, 7.335, 20.116], [4.256, 3.091, 24.07], [0.763, 8.346, 24.068], [4.153, 3.756, 16.513], [5.947, 6.101, 16.094], [9.778, 0.688, 15.924], [4.387, 6.366, 13.869], [2.462, 7.747, 15.206], [2.109, 3.988, 15.351], [7.466, 0.411, 15.748], [9.015, 4.783, 13.658], [2.377, 10.199, 18.286], [8.025, 7.911, 16.508], [6.657, 9.143, 14.319], [5.242, 1.209, 16.106], [7.821, 3.608, 18.301], [9.572, 7.535, 18.475], [7.463, 8.27, 11.514], [3.399, 4.585, 11.363]]}, "run_times": ["melt and quench of 2 cells with the learned potential PET-MAD, 64 runs (160 atoms): 2,989 to 5,808 s each on 4 vCPUs (AMD EPYC, Intel Xeon).", "r²SCAN relaxation, 128 runs (160 atoms): 133 to 1,210 s each on 16 vCPUs (AMD EPYC, Intel Xeon).", "HSE06 single point, 4 runs (160 atoms): 426 to 1,100 s each on 16 vCPUs (AMD EPYC, Intel Xeon)."]}